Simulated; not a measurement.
{"material": "amorphous SiO₂/largely crystalline HfO₂ with an oxide layer of 50% Ge and 50% Lu", "family": "dipole layers between amorphous silica and largely crystalline hafnia", "design": {"dopant": "Ge", "codopant": "Lu", "share": 50}, "added_cations_1e14_per_cm2": {"Ge": 3.63, "Lu": 3.63}, "method": "Learned potentials made this structure. NEP89 quenched the two films, and PET-MAD relaxed them, and then, with every mass set to 25 u, melted the middle of the stack at 5000 K, held it at 3200 K for 4.5 ps, cooled it to 1400 K in 9 ps and then to 100 K, and relaxed it. r²SCAN at 500 eV (PAW, Γ point, dipole correction) then relaxed it for up to 12 steps, towards 0.12 eV/Å. Atoms tagged 0 stayed where the potentials put them, and those tagged 2 moved as one body. The undoped stacks' and crystalline oxides' values were calculated beforehand in the DFT code, with the same PAW files. A threshold shift is the vacuum step of a blank, which is the same stack with a layer of HfO₂, less this stack's.", "check_against_measurements": "This method missed its check: for six elements, differences between mean shifts were 0.32 V off, where 0.25 was allowed and predicting no change gives 0.44. That supports a large change's direction, and not its size. The other quantities are unchecked. No measured shift was compared for Ge. No measured shift was compared for Lu.", "limits": "There is no silicon channel, gate metal or fixed charge, and the layer was put at the interface by hand. The potentials have no explicit long-range electrostatics. PET-MAD's energies favour large dipoles more than r²SCAN's do, so it probably exaggerates differences between layers. The slab's free faces can set its gap. The melt's height is fixed by an assumed volume for each oxide, which the added thickness mostly repeats.", "note": "This is one small glass. Its step scatters from glass to glass by 0.6 to 1.2 V, depending on the layer, so only the mean of many is a prediction. A state's shares are as the DFT code divides it among the atoms, and another division would give other shares.", "zero_of_the_shifts": "The blank only adds HfO₂ to HfO₂, which should shift nothing, yet its vacuum step lies 0.26 ± 0.05 V from that of the stack with no layer, for an unknown cause. So the zero of these shifts is unsure by about that much, and those from the blank were mostly more negative than the measured ones. This layer's mean shift is negative from the blank and positive from the stack with no layer, so the calculation doesn't show which way it moves a threshold.", "threshold_shift_of_all_cells_V": {"mean": -0.124, "standard_error": 0.075, "cells": 124, "mean_from_the_stack_with_no_layer": 0.142}, "r2SCAN": {"vacuum_step_hafnia_less_silica_eV": -1.395, "slab_gap_eV": 3.743, "highest_filled_state_shares": {"O": 0.96, "Si": 0.0, "Hf": 0.04, "Lu": 0.0, "Ge": 0.0}, "lowest_empty_state_shares": {"O": 0.54, "Si": 0.01, "Hf": 0.15, "Lu": 0.01, "Ge": 0.28}, "threshold_shift_V": -0.396, "largest_force_left_eV_per_angstrom": 0.099, "dopants": {"Ge": {"effective_coordination_number": 3.95, "oxygen_bond_angstrom": 1.754, "share_of_its_oxygens_on_Si": 0.2, "share_of_its_oxygens_on_Hf": 0.8}, "Lu": {"effective_coordination_number": 4.85, "oxygen_bond_angstrom": 2.182, "share_of_its_oxygens_on_Si": 0.76, "share_of_its_oxygens_on_Hf": 0.53}}, "Si_O_Si_bridges": 39, "oxygens_on_one_Si": 18, "O_O_bonds": 0}, "structure_from_the_learned_potentials": {"cell_angstrom": [10.5, 10.5, 29.0], "elements": "O O Si O Si O Si O O O O Si O Si O O Si O O O O O O Si O O O O Si O O O Si Si Si O O Si O O Si O Si O O Si Si O O Si O Si Si O Si Si O O O O O O O O O O O Si O O Si Si Hf O O Hf O Hf Hf O O O O O O Hf O Hf O O O O O Hf Hf O Hf Hf O O Hf Hf O O Hf Hf Hf O O Hf O Hf O O O O O O Hf Hf O O O Hf O Hf O O O O O O O O O O O O Hf O O O Hf Hf Lu O Lu O O Lu O O Ge O Lu Ge O Ge Ge O O O O O O O", "tags": "1110001100010010101011111100111101111010010011000101000010111001101101012222221122122222112122221221112112112121112222121212112111211111211211211111111111111111111111", "positions_angstrom": [[7.53, 4.555, 10.798], [3.677, 7.891, 11.59], [8.451, 1.262, 13.576], [10.055, 2.446, 9.114], [4.059, 4.326, 6.164], [10.076, 6.903, 7.956], [0.884, 8.367, 11.354], [8.866, 0.107, 10.224], [9.13, 8.247, 6.077], [6.52, 6.773, 7.919], [8.006, 0.011, 6.009], [4.51, 8.96, 10.694], [5.602, 4.932, 6.098], [1.937, 6.441, 5.856], [1.244, 7.853, 9.866], [5.473, 0.71, 6.746], [2.968, 6.412, 11.511], [7.048, 4.171, 8.151], [7.463, 8.981, 12.052], [9.766, 10.467, 7.862], [4.378, 2.012, 13.912], [5.571, 7.981, 10.007], [6.593, 2.288, 10.335], [3.039, 0.67, 9.52], [4.898, 4.104, 9.801], [6.925, 0.673, 13.389], [3.003, 5.303, 5.318], [2.064, 6.485, 7.481], [7.728, 4.125, 12.38], [6.566, 5.919, 16.242], [2.039, 3.408, 9.616], [3.693, 1.545, 10.671], [3.913, 1.186, 6.59], [8.559, 9.127, 10.891], [6.546, 3.752, 9.698], [1.812, 4.633, 16.822], [2.941, 5.704, 10.088], [9.46, 9.825, 6.372], [6.212, 7.227, 13.995], [7.665, 1.368, 8.204], [1.809, 9.397, 6.113], [8.181, 8.005, 9.761], [6.841, 5.403, 7.095], [6.835, 9.361, 8.122], [9.835, 8.414, 11.579], [0.959, 2.244, 10.049], [6.793, 7.977, 8.978], [0.389, 10.054, 5.588], [3.007, 0.001, 5.881], [2.871, 5.863, 16.824], [3.948, 2.685, 5.872], [3.371, 4.337, 9.256], [1.074, 7.456, 8.317], [0.328, 6.162, 5.551], [9.141, 1.09, 8.878], [9.542, 6.713, 6.429], [4.044, 5.454, 17.794], [3.537, 4.511, 7.645], [1.272, 0.914, 14.213], [6.633, 2.275, 17.702], [9.606, 0.417, 12.778], [3.166, 1.264, 8.036], [1.465, 8.93, 7.676], [0.832, 2.024, 11.69], [3.606, 9.648, 9.568], [2.218, 7.992, 5.351], [1.431, 9.767, 12.069], [5.35, 2.312, 15.177], [8.254, 5.712, 6.316], [1.419, 0.739, 9.647], [6.946, 0.243, 7.252], [0.702, 0.692, 12.678], [9.687, 9.101, 23.245], [2.684, 2.603, 21.676], [7.933, 5.007, 23.671], [7.936, 1.193, 22.156], [9.682, 2.606, 21.673], [4.435, 1.193, 22.159], [2.646, 0.541, 19.076], [0.414, 2.277, 17.288], [2.684, 7.851, 21.66], [0.936, 10.245, 23.677], [8.964, 0.921, 17.679], [7.939, 10.25, 23.677], [9.686, 5.324, 21.857], [6.186, 9.102, 23.249], [6.184, 0.078, 21.867], [0.937, 6.439, 22.139], [9.803, 6.797, 17.993], [4.134, 9.159, 14.188], [4.432, 10.249, 23.682], [6.935, 9.178, 15.532], [9.691, 7.852, 21.657], [2.686, 3.857, 23.258], [6.185, 3.86, 23.253], [7.933, 2.564, 23.628], [0.098, 0.485, 16.334], [9.684, 3.858, 23.255], [9.687, 0.078, 21.861], [6.276, 10.232, 18.142], [0.278, 7.634, 16.347], [7.248, 3.991, 16.77], [4.437, 2.562, 23.633], [6.176, 4.452, 18.929], [6.077, 9.043, 19.605], [0.936, 1.192, 22.155], [9.662, 2.107, 19.17], [3.442, 6.294, 15.393], [0.935, 7.803, 23.615], [7.191, 0.582, 16.634], [0.936, 5.001, 23.673], [9.722, 5.333, 19.339], [6.22, 3.996, 12.975], [2.062, 7.157, 17.481], [6.186, 5.325, 21.851], [7.938, 7.809, 23.61], [6.181, 2.604, 21.672], [2.687, 5.322, 21.859], [2.498, 7.758, 19.531], [7.936, 6.442, 22.137], [8.694, 3.863, 18.401], [4.437, 5.006, 23.673], [8.052, 9.276, 19.844], [2.685, 9.1, 23.247], [0.875, 1.186, 19.906], [6.105, 9.282, 13.426], [0.931, 2.558, 23.63], [4.26, 6.581, 20.067], [3.821, 9.27, 19.327], [5.085, 0.931, 16.026], [6.187, 7.854, 21.658], [7.846, 1.647, 20.051], [7.013, 2.384, 15.313], [9.988, 9.25, 17.144], [3.059, 2.46, 18.41], [3.553, 5.681, 12.797], [4.439, 7.808, 23.61], [5.091, 10.027, 11.761], [6.054, 2.443, 19.566], [2.685, 0.076, 21.863], [8.678, 5.33, 13.019], [4.55, 1.208, 20.01], [4.436, 6.44, 22.138], [9.661, 8.299, 19.553], [3.174, 0.254, 15.166], [0.563, 6.198, 14.794], [2.612, 7.664, 14.011], [0.826, 6.55, 20.049], [8.949, 0.848, 15.114], [5.103, 5.318, 14.227], [8.492, 2.735, 12.854], [5.13, 3.803, 15.8], [1.658, 3.332, 17.975], [0.621, 3.805, 19.342], [5.32, 1.774, 11.888], [7.12, 7.419, 15.52], [2.114, 0.231, 17.114], [9.442, 5.572, 14.565], [5.34, 5.964, 18.823], [1.508, 7.037, 12.145], [1.402, 8.879, 15.234], [8.325, 6.518, 20.07], [8.864, 7.194, 15.271], [1.077, 9.134, 19.471], [6.168, 7.436, 18.439], [8.887, 4.388, 15.69]]}, "structure_after_r2SCAN": {"cell_angstrom": [10.5, 10.5, 29.0], "elements": "O O Si O Si O Si O O O O Si O Si O O Si O O O O O O Si O O O O Si O O O Si Si Si O O Si O O Si O Si O O Si Si O O Si O Si Si O Si Si O O O O O O O O O O O Si O O Si Si Hf O O Hf O Hf Hf O O O O O O Hf O Hf O O O O O Hf Hf O Hf Hf O O Hf Hf O O Hf Hf Hf O O Hf O Hf O O O O O O Hf Hf O O O Hf O Hf O O O O O O O O O O O O Hf O O O Hf Hf Lu O Lu O O Lu O O Ge O Lu Ge O Ge Ge O O O O O O O", "tags": "1110001100010010101011111100111101111010010011000101000010111001101101012222221122122222112122221221112112112121112222121212112111211111211211211111111111111111111111", "positions_angstrom": [[7.513, 4.678, 10.728], [3.681, 7.943, 11.621], [8.43, 1.466, 13.492], [10.055, 2.446, 9.114], [4.059, 4.326, 6.164], [10.076, 6.903, 7.956], [0.833, 8.435, 11.332], [8.871, 0.12, 10.214], [9.13, 8.247, 6.077], [6.52, 6.773, 7.919], [8.006, 0.011, 6.009], [4.509, 8.988, 10.677], [5.602, 4.932, 6.098], [1.937, 6.441, 5.856], [1.185, 7.915, 9.854], [5.473, 0.71, 6.746], [2.931, 6.464, 11.503], [7.048, 4.171, 8.151], [7.432, 9.095, 12.051], [9.766, 10.467, 7.862], [4.346, 2.252, 13.824], [5.553, 7.992, 9.992], [6.607, 2.365, 10.33], [3.012, 0.668, 9.508], [4.882, 4.158, 9.824], [6.905, 0.874, 13.307], [3.003, 5.303, 5.318], [2.064, 6.485, 7.481], [7.743, 4.327, 12.319], [6.541, 6.179, 16.21], [2.029, 3.456, 9.59], [3.65, 1.571, 10.642], [3.913, 1.186, 6.59], [8.528, 9.163, 10.895], [6.537, 3.823, 9.692], [1.786, 4.966, 16.591], [2.916, 5.781, 10.057], [9.46, 9.825, 6.372], [6.16, 7.479, 13.982], [7.665, 1.368, 8.204], [1.809, 9.397, 6.113], [8.164, 8.011, 9.789], [6.841, 5.403, 7.095], [6.835, 9.361, 8.122], [9.796, 8.471, 11.622], [0.962, 2.282, 10.014], [6.793, 7.977, 8.978], [0.389, 10.054, 5.588], [3.007, 0.001, 5.881], [2.833, 6.2, 16.688], [3.948, 2.685, 5.872], [3.359, 4.392, 9.256], [1.074, 7.456, 8.317], [0.328, 6.162, 5.551], [9.141, 1.09, 8.878], [9.542, 6.713, 6.429], [3.973, 5.742, 17.683], [3.537, 4.511, 7.645], [1.216, 1.132, 14.152], [6.636, 2.624, 17.579], [9.561, 0.556, 12.727], [3.166, 1.264, 8.036], [1.465, 8.93, 7.676], [0.836, 2.106, 11.646], [3.57, 9.646, 9.561], [2.218, 7.992, 5.351], [1.383, 9.833, 12.089], [5.322, 2.598, 15.081], [8.254, 5.712, 6.316], [1.398, 0.757, 9.637], [6.946, 0.243, 7.252], [0.658, 0.805, 12.644], [9.615, 9.577, 23.083], [2.611, 3.08, 21.514], [7.86, 5.484, 23.509], [7.864, 1.67, 21.994], [9.61, 3.082, 21.511], [4.362, 1.67, 21.997], [2.582, 0.94, 18.979], [0.319, 2.636, 17.108], [2.612, 8.327, 21.497], [0.863, 10.722, 23.515], [8.934, 1.223, 17.597], [7.866, 10.726, 23.515], [9.614, 5.8, 21.695], [6.114, 9.578, 23.087], [6.112, 0.554, 21.705], [0.865, 6.915, 21.977], [9.754, 7.085, 17.844], [4.095, 9.487, 14.112], [4.36, 10.725, 23.52], [6.891, 9.448, 15.521], [9.618, 8.328, 21.495], [2.614, 4.333, 23.095], [6.113, 4.336, 23.09], [7.861, 3.04, 23.466], [0.061, 0.776, 16.263], [9.612, 4.334, 23.093], [9.615, 0.554, 21.699], [6.196, 10.653, 18.082], [0.221, 7.921, 16.225], [7.266, 4.292, 16.629], [4.364, 3.038, 23.471], [6.117, 4.828, 18.835], [5.998, 9.357, 19.445], [0.863, 1.669, 21.993], [9.597, 2.498, 19.014], [3.439, 6.683, 15.288], [0.863, 8.279, 23.453], [7.152, 0.893, 16.551], [0.864, 5.478, 23.511], [9.654, 5.715, 19.262], [6.262, 4.262, 12.964], [2.013, 7.473, 17.368], [6.113, 5.801, 21.689], [7.866, 8.285, 23.448], [6.108, 3.08, 21.51], [2.615, 5.798, 21.697], [2.44, 8.176, 19.373], [7.864, 6.918, 21.975], [8.644, 4.252, 18.27], [4.365, 5.482, 23.511], [7.978, 9.631, 19.666], [2.613, 9.576, 23.085], [0.808, 1.62, 19.772], [6.076, 9.491, 13.4], [0.859, 3.035, 23.468], [4.259, 7.047, 19.883], [3.771, 9.681, 19.186], [5.048, 1.239, 15.961], [6.115, 8.331, 21.496], [7.791, 2.072, 19.912], [6.982, 2.648, 15.191], [9.913, 9.521, 17.083], [2.969, 2.808, 18.201], [3.494, 5.669, 12.74], [4.367, 8.284, 23.448], [5.093, 10.106, 11.679], [5.991, 2.84, 19.411], [2.613, 0.552, 21.701], [8.719, 5.557, 12.862], [4.45, 1.663, 19.875], [4.364, 6.917, 21.976], [9.602, 8.702, 19.328], [3.142, 0.57, 15.11], [0.524, 6.537, 14.666], [2.559, 8.017, 13.898], [0.745, 6.997, 19.896], [8.908, 1.092, 15.036], [5.056, 5.574, 14.139], [8.507, 2.934, 12.779], [5.078, 4.082, 15.689], [1.577, 3.694, 17.765], [0.584, 4.221, 19.136], [5.277, 1.882, 11.836], [7.071, 7.692, 15.51], [2.033, 0.571, 17.022], [9.426, 5.88, 14.414], [5.296, 6.338, 18.626], [1.49, 7.125, 12.113], [1.37, 9.18, 15.17], [8.237, 6.946, 19.905], [8.797, 7.476, 15.144], [1.042, 9.556, 19.319], [6.099, 7.818, 18.178], [8.872, 4.676, 15.518]]}, "run_times": ["melt and quench of 2 cells with the learned potential PET-MAD, 64 runs (166 atoms): 2,081 to 5,269 s each on 4 vCPUs (AMD EPYC, Intel Xeon).", "r²SCAN relaxation, 128 runs (166 atoms): 111 to 739 s each on 16 vCPUs (AMD EPYC, Intel Xeon).", "HSE06 single point, 4 runs (166 atoms): 415 to 2,049 s each on 16 vCPUs (AMD EPYC, Intel Xeon)."]}